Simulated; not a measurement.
{"material": "amorphous SiO₂/largely crystalline HfO₂ with an oxide layer of 50% Ho and 50% W", "family": "dipole layers between amorphous silica and largely crystalline hafnia", "design": {"dopant": "W", "codopant": "Ho", "share": 50}, "added_cations_1e14_per_cm2": {"Ho": 3.63, "W": 3.63}, "method": "Learned potentials made this structure. NEP89 quenched the two films, and PET-MAD relaxed them, and then, with every mass set to 25 u, melted the middle of the stack at 5000 K, held it at 3200 K for 4.5 ps, cooled it to 1400 K in 9 ps and then to 100 K, and relaxed it. r²SCAN in our DFT code at 500 eV (PAW, Γ point, dipole correction) then relaxed it for up to 12 steps, towards 0.12 eV/Å. Atoms tagged 0 stayed where the potentials put them, and those tagged 2 moved as one body. The undoped stacks' and crystalline oxides' values were calculated beforehand in our DFT code, with the same PAW files. A threshold shift is the vacuum step of a blank, which is the same stack with a layer of HfO₂, less this stack's. The learned potential is poor for open 4f shells, so it melted Y in place of Ho, and only the DFT relaxation tells the two apart. There Ho is trivalent, with its 4f electrons held in the core, so their levels are left out of the gap.", "check_against_measurements": "This method missed its check: for six elements, differences between mean shifts were 0.32 V off, where 0.25 was allowed and predicting no change gives 0.44. That supports a large change's direction, and not its size. The other quantities are unchecked. No measured shift was compared for Ho. No measured shift was compared for W.", "limits": "There is no silicon channel, gate metal or fixed charge, and the layer was put at the interface by hand. The potentials have no explicit long-range electrostatics. PET-MAD's energies favour large dipoles more than r²SCAN's do, so it probably exaggerates differences between layers. The slab's free faces can set its gap. The melt's height is fixed by an assumed volume for each oxide, which the added thickness mostly repeats.", "note": "This is one small glass. Its step scatters from glass to glass by 0.6 to 1.2 V, depending on the layer, so only the mean of many is a prediction. A state's shares are as our DFT code divides it among the atoms, and another division would give other shares.", "caution": "Some of these results are doubtful; see the notes after them.", "zero_of_the_shifts": "The blank only adds HfO₂ to HfO₂, which should shift nothing, yet its vacuum step lies 0.26 ± 0.05 V from that of the stack with no layer, for an unknown cause. So the zero of these shifts is unsure by about that much, and those from the blank were mostly more negative than the measured ones. This layer's mean shift is negative from the blank and positive from the stack with no layer, so the calculation doesn't show which way it moves a threshold.", "threshold_shift_of_all_cells_V": {"mean": -0.226, "standard_error": 0.082, "cells": 126, "mean_from_the_stack_with_no_layer": 0.037}, "r2SCAN": {"vacuum_step_hafnia_less_silica_eV": -1.132, "slab_gap_eV": 3.123, "highest_filled_state_shares": {"Si": 0.0, "O": 0.95, "Hf": 0.05, "Ho": 0.0, "W": 0.0}, "lowest_empty_state_shares": {"Si": 0.0, "O": 0.37, "Hf": 0.04, "Ho": 0.02, "W": 0.57}, "threshold_shift_V": -0.647, "largest_force_left_eV_per_angstrom": 0.049, "dopants": {"Ho": {"effective_coordination_number": 5.5, "oxygen_bond_angstrom": 2.241, "share_of_its_oxygens_on_Si": 0.04, "share_of_its_oxygens_on_Hf": 0.78}, "W": {"effective_coordination_number": 4.26, "oxygen_bond_angstrom": 1.823, "share_of_its_oxygens_on_Si": 0.17, "share_of_its_oxygens_on_Hf": 0.5}}, "Si_O_Si_bridges": 45, "oxygens_on_one_Si": 6, "O_O_bonds": 0}, "structure_from_the_learned_potentials": {"cell_angstrom": [10.5, 10.5, 30.0], "elements": "Si O O Si O O O O O O O O O O Si O O O O Si O Si O Si O O O Si O O Si O Si Si O O O O O Si O O Si Si Si Si Si O O O O O O Si Si O O O Si Si Si Si O O O O O O Si Si O O O O O Hf O O Hf Hf O O O Hf Hf O Hf O Hf O O Hf O O O O O O O O O O Hf Hf O Hf O Hf Hf Hf O O Hf O O O O O O O O Hf O O O O O O Hf O O Hf O Hf Hf O Hf O Hf Hf Hf O O O O Ho W O O O Ho O O O O O O W O Ho O O O Ho O W W O O O", "tags": "01100000110010110111111101010010011001101110101111100110110000110000011012222112121222122211122222122121112111112111221112112121122211112221212211111111111111111111111111", "positions_angstrom": [[5.218, 5.362, 7.985], [0.764, 6.176, 11.966], [6.907, 6.316, 10.976], [4.324, 3.213, 6.096], [1.137, 1.319, 5.911], [6.629, 0.207, 6.114], [0.399, 10.289, 8.066], [4.559, 6.758, 7.426], [0.509, 4.329, 9.534], [1.757, 1.652, 12.665], [2.836, 3.386, 5.454], [2.194, 7.564, 6.642], [0.794, 8.141, 9.983], [7.838, 1.337, 8.231], [0.99, 2.823, 9.171], [9.468, 6.291, 10.027], [4.456, 1.588, 6.224], [9.1, 9.446, 9.821], [4.791, 7.257, 11.449], [7.822, 1.432, 12.235], [5.061, 5.226, 9.618], [4.707, 9.559, 9.324], [4.592, 10.228, 10.801], [4.194, 5.08, 13.856], [0.028, 6.51, 5.493], [8.83, 0.136, 12.35], [10.154, 7.907, 7.647], [10.461, 7.145, 10.997], [5.563, 3.87, 5.22], [4.366, 4.037, 7.518], [2.59, 2.538, 11.594], [4.326, 9.26, 6.273], [7.028, 4.199, 5.921], [9.563, 4.967, 9.12], [9.616, 8.108, 11.989], [3.38, 8.829, 8.638], [7.637, 2.713, 6.13], [5.906, 8.449, 9.427], [3.43, 3.665, 14.486], [1.472, 2.885, 6.19], [2.862, 5.959, 13.49], [7.145, 8.905, 11.65], [6.243, 7.826, 10.888], [0.607, 7.782, 6.323], [1.618, 5.16, 12.847], [0.201, 0.11, 6.444], [8.702, 9.303, 11.419], [5.006, 4.79, 12.432], [8.489, 2.644, 13.072], [6.299, 0.973, 12.645], [4.161, 2.172, 11.68], [1.792, 2.91, 7.782], [9.182, 0.542, 6.133], [5.366, 5.712, 11.148], [8.522, 2.248, 9.365], [9.522, 5.233, 7.543], [8.38, 3.871, 9.357], [2.062, 2.144, 10.141], [10.381, 8.952, 8.879], [7.81, 1.194, 6.629], [5.103, 0.162, 6.666], [3.623, 8.076, 7.212], [10.117, 1.961, 9.279], [7.738, 1.79, 10.683], [5.194, 0.178, 8.274], [0.514, 9.245, 5.609], [6.644, 5.122, 7.216], [0.252, 3.848, 5.717], [9.777, 5.136, 5.956], [4.785, 0.728, 12.075], [2.271, 4.085, 11.828], [8.309, 4.967, 5.234], [1.794, 2.264, 19.389], [5.485, 8.489, 22.956], [5.486, 5.77, 22.771], [1.988, 7.024, 24.353], [1.987, 5.771, 22.771], [2.107, 7.569, 19.051], [0.254, 3.687, 19.147], [5.483, 1.769, 24.345], [3.75, 4.571, 21.109], [3.733, 0.476, 24.709], [7.334, 1.751, 19.711], [7.234, 9.607, 23.242], [0.235, 4.362, 23.259], [1.982, 3.244, 22.963], [10.24, 1.268, 17.107], [7.232, 2.916, 24.779], [8.982, 1.769, 24.347], [8.985, 3.247, 22.966], [8.283, 0.626, 17.645], [2.191, 0.683, 20.59], [5.44, 7.298, 19.07], [7.234, 8.171, 24.775], [1.978, 0.521, 22.758], [8.989, 5.775, 22.777], [8.982, 0.522, 22.758], [1.987, 8.491, 22.955], [0.221, 4.437, 21.099], [0.233, 2.916, 24.78], [5.483, 0.518, 22.757], [1.15, 9.769, 14.044], [3.735, 4.359, 23.252], [3.811, 8.497, 19.485], [7.408, 7.047, 20.501], [3.551, 3.385, 19.418], [3.736, 8.173, 24.774], [1.9, 6.144, 20.624], [4.236, 10.454, 17.296], [9.607, 3.248, 14.562], [4.905, 4.804, 18.83], [6.897, 5.96, 17.007], [5.486, 7.023, 24.354], [8.671, 4.901, 15.142], [3.729, 1.993, 20.906], [3.744, 7.063, 20.931], [7.232, 0.474, 24.714], [3.738, 5.728, 24.726], [7.12, 4.598, 21.149], [7.268, 9.909, 21.078], [3.706, 9.805, 21.107], [3.736, 9.607, 23.238], [9.118, 4.744, 18.972], [5.545, 9.861, 19.01], [7.236, 5.728, 24.732], [3.129, 2.968, 17.179], [8.986, 8.494, 22.964], [0.368, 10.321, 21.046], [9.018, 0.456, 20.51], [5.485, 3.243, 22.96], [0.243, 5.728, 24.735], [1.982, 1.769, 24.346], [4.103, 8.508, 17.228], [5.476, 5.8, 20.561], [7.146, 8.592, 19.272], [0.012, 6.948, 20.358], [0.237, 9.609, 23.24], [0.23, 0.474, 24.715], [8.988, 7.026, 24.36], [8.882, 5.691, 20.666], [7.235, 4.361, 23.257], [0.43, 3.42, 16.925], [3.733, 2.917, 24.775], [0.24, 8.172, 24.773], [2.796, 10.315, 18.793], [0.124, 8.19, 18.372], [2.204, 0.583, 14.164], [7.213, 3.21, 17.154], [1.988, 4.81, 19.113], [6.088, 0.545, 16.501], [8.126, 9.814, 15.866], [9.863, 6.685, 16.959], [4.975, 1.857, 18.508], [7.782, 8.35, 17.385], [9.091, 1.569, 15.507], [9.083, 9.321, 19.443], [5.045, 5.726, 15.01], [2.174, 3.719, 15.934], [3.835, 0.146, 13.267], [4.694, 6.28, 17.069], [1.169, 1.948, 15.155], [2.451, 5.388, 16.345], [9.917, 1.778, 19.116], [5.527, 0.858, 20.652], [3.086, 0.392, 15.764], [6.792, 1.744, 17.885], [8.314, 6.451, 16.089], [8.071, 7.749, 14.882], [0.767, 4.373, 14.021], [10.408, 9.862, 16.831]]}, "structure_after_r2SCAN": {"cell_angstrom": [10.5, 10.5, 30.0], "elements": "Si O O Si O O O O O O O O O O Si O O O O Si O Si O Si O O O Si O O Si O Si Si O O O O O Si O O Si Si Si Si Si O O O O O O Si Si O O O Si Si Si Si O O O O O O Si Si O O O O O Hf O O Hf Hf O O O Hf Hf O Hf O Hf O O Hf O O O O O O O O O O Hf Hf O Hf O Hf Hf Hf O O Hf O O O O O O O O Hf O O O O O O Hf O O Hf O Hf Hf O Hf O Hf Hf Hf O O O O Ho W O O O Ho O O O O O O W O Ho O O O Ho O W W O O O", "tags": "01100000110010110111111101010010011001101110101111100110110000110000011012222112121222122211122222122121112111112111221112112121122211112221212211111111111111111111111111", "positions_angstrom": [[5.218, 5.362, 7.985], [0.904, 6.167, 11.949], [6.989, 6.313, 10.874], [4.324, 3.213, 6.096], [1.137, 1.319, 5.911], [6.629, 0.207, 6.114], [0.399, 10.289, 8.066], [4.559, 6.758, 7.426], [0.532, 4.3, 9.549], [1.929, 1.595, 12.671], [2.836, 3.386, 5.454], [2.194, 7.564, 6.642], [0.827, 8.145, 9.962], [7.838, 1.337, 8.231], [1.015, 2.799, 9.176], [9.54, 6.266, 10.042], [4.456, 1.588, 6.224], [9.114, 9.429, 9.829], [4.877, 7.215, 11.426], [7.947, 1.41, 12.252], [5.091, 5.198, 9.602], [4.734, 9.538, 9.305], [4.695, 10.184, 10.786], [4.39, 5.019, 13.788], [0.028, 6.51, 5.493], [8.899, 0.073, 12.383], [10.154, 7.907, 7.647], [10.55, 7.12, 10.992], [5.563, 3.87, 5.22], [4.366, 4.037, 7.518], [2.69, 2.485, 11.553], [4.326, 9.26, 6.273], [7.028, 4.199, 5.921], [9.597, 4.95, 9.121], [9.687, 8.07, 11.985], [3.38, 8.829, 8.638], [7.637, 2.713, 6.13], [5.939, 8.43, 9.377], [3.666, 3.596, 14.385], [1.472, 2.885, 6.19], [3.056, 5.899, 13.413], [7.194, 8.872, 11.628], [6.301, 7.81, 10.832], [0.607, 7.782, 6.323], [1.79, 5.125, 12.786], [0.201, 0.11, 6.444], [8.758, 9.256, 11.429], [5.184, 4.725, 12.36], [8.657, 2.595, 13.089], [6.409, 0.994, 12.624], [4.265, 2.13, 11.584], [1.792, 2.91, 7.782], [9.182, 0.542, 6.133], [5.47, 5.687, 11.103], [8.557, 2.238, 9.35], [9.522, 5.233, 7.543], [8.406, 3.86, 9.356], [2.071, 2.079, 10.135], [10.381, 8.952, 8.879], [7.81, 1.194, 6.629], [5.103, 0.162, 6.666], [3.623, 8.076, 7.212], [10.142, 1.944, 9.229], [7.865, 1.756, 10.701], [5.194, 0.178, 8.274], [0.514, 9.245, 5.609], [6.644, 5.122, 7.216], [0.252, 3.848, 5.717], [9.777, 5.136, 5.956], [4.919, 0.716, 12.023], [2.396, 4.047, 11.742], [8.309, 4.967, 5.234], [2.19, 2.076, 19.217], [5.908, 8.344, 22.836], [5.909, 5.625, 22.651], [2.411, 6.88, 24.233], [2.41, 5.626, 22.651], [2.558, 7.374, 18.932], [0.638, 3.536, 19.062], [5.906, 1.624, 24.224], [4.163, 4.42, 20.984], [4.156, 0.331, 24.589], [7.693, 1.595, 19.588], [7.657, 9.462, 23.122], [0.658, 4.217, 23.139], [2.405, 3.099, 22.842], [10.621, 1.136, 17.031], [7.654, 2.771, 24.659], [9.405, 1.624, 24.227], [9.408, 3.102, 22.846], [8.673, 0.482, 17.559], [2.603, 0.533, 20.458], [5.857, 7.142, 18.975], [7.657, 8.026, 24.655], [2.401, 0.376, 22.638], [9.412, 5.63, 22.657], [9.404, 0.377, 22.638], [2.41, 8.346, 22.835], [0.636, 4.288, 20.991], [0.656, 2.771, 24.66], [5.906, 0.373, 22.637], [1.357, 9.675, 13.991], [4.158, 4.214, 23.131], [4.234, 8.332, 19.394], [7.842, 6.906, 20.364], [3.945, 3.232, 19.282], [4.159, 8.028, 24.654], [2.334, 5.984, 20.513], [4.615, 10.268, 17.164], [9.865, 3.149, 14.535], [5.302, 4.648, 18.707], [7.224, 5.884, 16.888], [5.909, 6.878, 24.234], [9.039, 4.821, 15.166], [4.135, 1.843, 20.763], [4.172, 6.916, 20.846], [7.654, 0.33, 24.594], [4.161, 5.583, 24.606], [7.545, 4.46, 21.033], [7.668, 9.759, 20.955], [4.132, 9.668, 20.99], [4.159, 9.462, 23.118], [9.509, 4.583, 18.878], [5.944, 9.708, 18.893], [7.659, 5.583, 24.612], [3.491, 2.914, 17.05], [9.409, 8.349, 22.844], [0.785, 10.164, 20.913], [9.424, 0.288, 20.4], [5.908, 3.098, 22.84], [0.666, 5.583, 24.614], [2.404, 1.624, 24.226], [4.521, 8.333, 17.112], [5.898, 5.632, 20.442], [7.556, 8.451, 19.158], [0.451, 6.81, 20.248], [0.66, 9.464, 23.12], [0.653, 0.329, 24.595], [9.411, 6.881, 24.24], [9.31, 5.561, 20.554], [7.658, 4.216, 23.136], [0.754, 3.339, 16.863], [4.156, 2.772, 24.655], [0.663, 8.027, 24.653], [3.188, 10.119, 18.684], [0.595, 8.085, 18.306], [2.422, 0.484, 14.15], [7.572, 3.036, 17.025], [2.386, 4.638, 19.014], [6.487, 0.338, 16.381], [8.526, 9.705, 15.761], [10.239, 6.588, 16.996], [5.331, 1.674, 18.35], [8.182, 8.227, 17.268], [9.449, 1.408, 15.422], [9.498, 9.158, 19.336], [5.275, 5.666, 14.911], [2.46, 3.672, 15.873], [4.019, 0.088, 13.22], [5.056, 6.143, 16.988], [1.469, 1.85, 15.154], [2.744, 5.336, 16.277], [10.286, 1.642, 19.045], [5.914, 0.682, 20.537], [3.357, 0.222, 15.715], [7.157, 1.571, 17.772], [8.702, 6.401, 16.08], [8.541, 7.656, 14.813], [1.004, 4.288, 13.971], [10.822, 9.75, 16.777]]}, "notes_on_the_results": {"known_limit": "Where our DFT code holds a lanthanide's 4f shell in the core, it uses pslibrary's PAW files with an added f projector. That projector was set by agreement with VASP, so a repeat in VASP isn't wholly independent. "}, "run_times": ["melt and quench of 2 cells with the learned potential PET-MAD, 64 runs (170 atoms): 2,266 to 6,085 s each on 4 vCPUs (AMD EPYC, Intel Xeon).", "r²SCAN relaxation in our DFT code, 127 runs (170 atoms): 151 to 2,371 s each on 16 vCPUs (AMD EPYC, Intel Xeon).", "HSE06 single point in our DFT code, 4 runs (170 atoms): 523 to 592 s each on 16 vCPUs (AMD EPYC)."]}